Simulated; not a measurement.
{"formula": "Ni2TiSn", "space_group": "Fm-3m", "property": "relaxed structure and ground state", "method": {"name": "r²SCAN+rVV10", "program": "dft", "spin_orbit_shift_from": {"band gap": "r²SCAN+rVV10+SOC", "formation energy": "r²SCAN+rVV10+SOC"}, "in_general": "The crystal is relaxed with density functional theory in a plane-wave PAW code, using r²SCAN+rVV10, with spin. That is r²SCAN, a meta-GGA functional, with the nonlocal rVV10 term for dispersion forces. DFT starts from a learned potential's guess (PET-MAD or PET-OMat) where that lies near the starting structure, and from the starting structure too where the guess goes far. A few collinear magnetic orders are tried wherever a moment survives, and the relaxation keeps the starting symmetry unless such an order lowers it. All this is at 0 K, for perfectly ordered crystals, without zero-point energy, spin–orbit coupling or a Hubbard U."}, "structure": {"cell": {"a": 6.047}, "sites": [["Ni", "8c", 0.25, 0.25, 0.25], ["Ti", "4a", 0, 0, 0], ["Sn", "4b", 0.5, 0.5, 0.5]], "relaxed_in": "r²SCAN+rVV10", "starting_structure": "a measured one from the Crystallography Open Database", "before_relaxation": {"space_group": "Fm-3m", "cell": {"a": 6.089}, "sites": [["Ni", "8c", 0.25, 0.25, 0.25], ["Ti", "4a", 0, 0, 0], ["Sn", "4b", 0.5, 0.5, 0.5]]}}, "values": {"volume_Å3_per_atom": 13.82, "density_g_per_cm3": 8.53, "formation_energy_eV_per_atom": -0.455, "cohesive_energy_eV_per_atom": 5.01, "band_gap_eV": 0.0, "formation_energy_with_spin_orbit_eV_per_atom": -0.454, "band_gap_with_spin_orbit_eV": 0.0, "magnetic_order": "none"}, "measured": ["Measured at an unlisted temperature: a = 6.089 Å (Jeitschko, Metallurgical Transactions 1, 3159, 1970; COD 1538588). The relaxed volume is 2.1% smaller."], "notes_on_the_results": {"notes": ["Relaxed Ni₂TiSn: space group Fm-3m, 4 atoms in the primitive cell, 13.82 Å³ per atom, 8.53 g/cm³", "Neighbours: Ni has 4 Ti at 2.62 Å, 4 Sn at 2.62 Å and 6 Ni at 3.02 Å. Ti has 8 Ni at 2.62 Å and 6 Sn at 3.02 Å. Sn has 8 Ni at 2.62 Å and 6 Ti at 3.02 Å.", "Formation energy: −0.455 eV per atom, from ferromagnetic fcc Ni (space group Fm-3m), ω-Ti (space group P6/mmm, lower in r²SCAN+rVV10 than its usual form) and grey Sn (space group Fd-3m).", "Magnetism: no moments. No lower state came from starting with parallel or opposed spins.", "Band gap (r²SCAN+rVV10): none, so it is a metal. The density of states at the Fermi level, averaged over about 0.1 eV, is 0.57 per eV per atom.", "In r²SCAN+rVV10 it is a metal with spin–orbit coupling and without it. The coupling hardly changes the density of states at the Fermi level.", "In r²SCAN+rVV10 the coupling raises the formation energy by 0.001 eV per atom, to −0.454."]}, "run_times": {"this_calculation": ["r²SCAN+rVV10 single point, 7 runs: from 4 s (4 atoms, 8×8×8 k-mesh, light settings) to 11 s (8 atoms, 256 k-points, spin-polarised, light settings) on 4 vCPUs, summing to 47 s.", "r²SCAN+rVV10 relaxation (4 atoms, 9×9×9 k-mesh, 5 steps): 6 s on 4 vCPUs (Intel Xeon).", "r²SCAN+rVV10 relaxation (4 atoms, 16×16×16 k-mesh, 4 steps): 14 s on 16 vCPUs (Intel Xeon).", "r²SCAN+rVV10 single point with band energies (4 atoms, 9×9×9 k-mesh, bands at 132 k-points): 4 s on 4 vCPUs (AMD EPYC).", "r²SCAN+rVV10 single point with density of states (4 atoms, 14×14×14 k-mesh): 4 s on 4 vCPUs (AMD EPYC).", "r²SCAN+rVV10+SOC single point with density of states (4 atoms, 14×14×14 k-mesh): 6 s on 16 vCPUs (AMD EPYC).", "Together these used 9.4 vCPU-minutes."]}}